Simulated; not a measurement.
{"material": "amorphous Hf₅₇Zr₄₃ oxide", "family": "amorphous high-κ oxides", "design": {"base": "Hf", "second": "Zr", "second_percent": 43, "third": null, "third_percent": 0, "fourth": null, "fourth_percent": 0, "nitrogen": 0}, "nominal_atomic_percent": {"Hf": 19.0, "O": 66.67, "Zr": 14.33}, "method": "One cell of this glass, which learned potentials quenched from the melt and DFT then relaxed. One cell's values scatter about the glass's. Springs kept the hot anions from pairing. So fast a quench leaves more disorder than a real glass has, and the composition may really crystallise or unmix. VASP then calculated the cells in r²SCAN+rVV10 at one k-point, without spin. A cell counts as relaxed if no force is over 0.15 eV/Å. A learned potential proposes how the ions follow a strain or a field, and directions in which it slides are pinned. That can leave one cell's modulus a fifth too high. The moduli are Voigt's averages, an upper bound. Neighbours are counted within 1.32 times the cation's usual distance to its three nearest anions, and their means are over the cations. The mean bond length averages each kind of bond's median. The formation energy is from the elements' crystals and molecules, whose runs had their own cutoff and k-meshes, with no correction. The electrons' responses are plain r²SCAN's. The spectrum is of independent electrons on a finer mesh, with the empty bands raised by HSE06's shift. Tauc's line is fitted where α is 30,000 to 200,000 per cm, and no gap is given where it ends well below the cells' lowest transitions. The index is at 633 nm, from ε∞ in a finite field, with that spectrum's dispersion.", "check_against_measurements": {"summary": "Against measurements on dense films and bulk glasses of oxides and oxynitrides, this method's mean error, and its root-mean-square error in a change, were: density 1% low and 5% (45 cases); Young's modulus 18% low and 21% (29 cases); index 1% high and 3% (34 cases); dielectric constant κ 3% low and 37% (76 cases); Tauc gap 13% low and 23% (31 cases, and 1 with no value). Over amorphous materials of all sorts, they were 1% high and 2% for 50 bond lengths, and 1% high and 13% for 53 coordination numbers. No formation energy or thermal conductivity was compared.", "properties": {"density": {"bar": "met", "least_change_taken_as_resolved": "12%"}, "Young's modulus": {"bar": "missed, with an error in a change of 21% (23% among films), against a bar of 11% and 64% for predicting no change", "least_change_taken_as_resolved": "26%"}, "refractive index": {"bar": "missed, with an error in a change of 4.1% among films, against a bar of 3.5% and 19% for predicting no change", "least_change_taken_as_resolved": "7%"}, "dielectric constant κ": {"bar": "missed, with an error in a change of 37% (45% among films), against a bar of 15% and 90% for predicting no change", "least_change_taken_as_resolved": "57%"}, "Tauc gap": {"bar": "missed, with an error in a change of 23%, against a bar of 9% and 39% for predicting no change", "least_change_taken_as_resolved": "26%"}, "mean bond length": {"bar": "missed, with an error in a change of 2.7% among films, against a bar of 2% and 22% for predicting no change", "least_change_taken_as_resolved": "4%"}, "mean coordination number": {"bar": "missed, with an error in a change of 13% (15% among films), against a bar of 10% and 69% for predicting no change", "least_change_taken_as_resolved": "17%"}}}, "known_limit": "In the comparison with measurements, five of nine films with much La or Zr had a calculated κ of 1.6 to 1.8 times the measured one, though two of LaLuO₃ had a third too little. So a rise in κ that comes from adding either may not be real.", "atoms_in_the_cell": {"Hf": 19, "O": 66, "Zr": 14}, "density_g_per_cm3": 7.546, "youngs_modulus_gpa": 134.353, "mean_coordination": 6.455, "mean_bond_length_angstrom": 2.118, "formation_energy_ev_per_atom": -3.687, "bulk_modulus_gpa": 133.423, "shear_modulus_gpa": 50.426, "failures": [], "structure_from_the_learned_potential": {"cubic_cell_side_angstrom": 10.804, "positions_angstrom": {"Hf": [[6.619, 8.121, 8.179], [1.121, 2.403, 2.568], [4.777, 1.807, 10.311], [3.347, 4.246, 4.093], [3.32, 5.088, 0.792], [5.501, 1.963, 4.452], [0.21, 8.484, 1.088], [6.574, 9.873, 4.828], [0.903, 2.871, 9.663], [3.491, 5.782, 7.139], [0.443, 6.068, 9.46], [9.643, 9.349, 3.711], [6.405, 1.323, 7.398], [6.687, 3.59, 1.758], [0.825, 9.268, 8.906], [8.389, 4.858, 6.4], [0.756, 4.301, 6.193], [8.985, 1.852, 4.481], [8.441, 3.091, 9.602]], "O": [[4.112, 4.393, 8.534], [0.251, 7.568, 8.076], [10.466, 10.262, 2.072], [10.404, 9.836, 10.361], [8.332, 2.557, 0.769], [2.659, 9.888, 8.851], [3.48, 2.138, 4.59], [7.991, 10.776, 0.102], [0.81, 1.931, 0.675], [6.355, 7.983, 3.868], [10.116, 5.821, 6.381], [0.027, 8.274, 5.126], [9.373, 7.902, 2.275], [7.392, 2.641, 3.45], [4.639, 1.033, 8.358], [5.713, 8.586, 6.295], [9.941, 2.134, 2.705], [2.445, 9.82, 4.963], [1.578, 5.44, 7.811], [8.418, 9.169, 5.406], [1.174, 2.771, 7.619], [2.149, 9.688, 0.842], [2.931, 7.798, 6.669], [2.003, 0.739, 3.065], [4.332, 5.761, 5.228], [3.837, 5.755, 2.594], [9.908, 6.839, 0.021], [5.849, 1.747, 1.263], [2.602, 0.695, 6.885], [8.279, 1.65, 8.048], [7.514, 4.682, 10.781], [7.945, 10.424, 3.118], [6.685, 5.792, 2.05], [10.427, 0.385, 4.76], [9.988, 1.602, 9.728], [2.888, 2.328, 9.663], [5.387, 2.77, 6.385], [4.916, 4.013, 0.318], [1.305, 8.289, 2.836], [9.544, 3.304, 5.776], [7.599, 4.434, 8.148], [7.178, 5.106, 4.937], [4.967, 10.647, 10.66], [8.579, 8.521, 8.575], [2.904, 4.022, 6.194], [5.148, 0.139, 5.962], [10.156, 4.254, 9.318], [4.11, 6.914, 0.298], [3.703, 8.044, 3.727], [4.736, 8.688, 8.715], [1.054, 2.934, 4.588], [1.659, 5.632, 4.79], [6.897, 10.25, 8.116], [7.347, 1.027, 5.453], [7.78, 6.911, 6.751], [1.618, 4.731, 10.513], [6.758, 6.85, 9.789], [5.112, 3.603, 3.288], [5.424, 0.108, 3.392], [5.467, 6.295, 7.585], [2.367, 3.883, 2.239], [6.78, 8.372, 1.155], [4.538, 9.186, 1.67], [6.311, 2.67, 9.319], [10.357, 10.078, 7.593], [1.504, 7.683, 10.296]], "Zr": [[5.976, 4.98, 9.272], [6.373, 10.449, 1.484], [6.085, 6.685, 5.413], [1.967, 7.632, 4.788], [3.856, 9.721, 7.078], [3.706, 8.94, 10.485], [8.777, 10.577, 8.904], [7.934, 6.792, 0.745], [5.155, 7.303, 2.311], [1.649, 0.862, 5.157], [9.574, 8.01, 6.74], [2.877, 9.702, 2.76], [9.659, 0.954, 0.929], [3.372, 2.497, 7.546]]}}, "structure_relaxed_by_dft": {"cubic_cell_side_angstrom": 10.8, "positions_angstrom": {"Hf": [[6.625, 8.121, 8.179], [1.113, 2.411, 2.584], [4.774, 1.809, 10.306], [3.356, 4.252, 4.093], [3.32, 5.071, 0.798], [5.489, 1.949, 4.451], [0.216, 8.489, 1.086], [6.569, 9.866, 4.831], [0.904, 2.875, 9.669], [3.489, 5.781, 7.14], [0.446, 6.064, 9.458], [9.643, 9.351, 3.714], [6.407, 1.327, 7.403], [6.681, 3.584, 1.759], [0.826, 9.261, 8.899], [8.383, 4.855, 6.389], [0.754, 4.303, 6.188], [8.963, 1.838, 4.476], [8.439, 3.095, 9.598]], "O": [[4.108, 4.382, 8.531], [0.246, 7.562, 8.076], [10.464, 10.261, 2.072], [10.403, 9.838, 10.352], [8.325, 2.56, 0.776], [2.663, 9.881, 8.847], [3.475, 2.146, 4.598], [7.982, 10.785, 0.096], [0.805, 1.952, 0.686], [6.349, 7.975, 3.869], [10.115, 5.818, 6.388], [0.029, 8.267, 5.118], [9.378, 7.9, 2.272], [7.38, 2.629, 3.456], [4.634, 1.042, 8.356], [5.712, 8.589, 6.297], [9.932, 2.121, 2.71], [2.433, 9.812, 4.954], [1.584, 5.444, 7.811], [8.41, 9.148, 5.403], [1.182, 2.782, 7.619], [2.15, 9.695, 0.85], [2.93, 7.792, 6.672], [1.999, 0.744, 3.068], [4.325, 5.767, 5.233], [3.835, 5.758, 2.596], [9.913, 6.842, 0.015], [5.84, 1.747, 1.264], [2.6, 0.685, 6.882], [8.288, 1.661, 8.039], [7.515, 4.677, 10.771], [7.944, 10.432, 3.138], [6.675, 5.783, 2.045], [10.409, 0.375, 4.759], [9.984, 1.608, 9.723], [2.88, 2.327, 9.667], [5.385, 2.771, 6.381], [4.919, 4.001, 0.319], [1.308, 8.287, 2.831], [9.53, 3.303, 5.756], [7.591, 4.425, 8.137], [7.175, 5.11, 4.921], [4.961, 10.645, 10.656], [8.587, 8.521, 8.567], [2.898, 4.025, 6.19], [5.143, 0.148, 5.954], [10.151, 4.261, 9.3], [4.105, 6.89, 0.28], [3.706, 8.044, 3.723], [4.746, 8.686, 8.722], [1.048, 2.923, 4.598], [1.653, 5.624, 4.786], [6.901, 10.252, 8.107], [7.335, 1.019, 5.457], [7.774, 6.901, 6.754], [1.618, 4.727, 10.511], [6.762, 6.851, 9.784], [5.105, 3.592, 3.276], [5.408, 0.095, 3.387], [5.464, 6.3, 7.588], [2.367, 3.885, 2.248], [6.791, 8.372, 1.154], [4.539, 9.168, 1.655], [6.32, 2.655, 9.32], [10.37, 10.081, 7.587], [1.515, 7.69, 10.291]], "Zr": [[5.976, 4.98, 9.268], [6.363, 10.445, 1.47], [6.084, 6.682, 5.419], [1.969, 7.627, 4.776], [3.855, 9.717, 7.075], [3.703, 8.921, 10.477], [8.789, 10.584, 8.896], [7.943, 6.789, 0.743], [5.158, 7.296, 2.308], [1.632, 0.858, 5.163], [9.577, 7.991, 6.733], [2.889, 9.711, 2.763], [9.662, 0.961, 0.93], [3.366, 2.497, 7.54]]}}, "run_times": ["melt and quench on the learned potential PET-MAD-S 1.6, 6 runs (99 to 102 atoms): 3,828 to 8,744 s each on 4 vCPUs (AMD EPYC, Intel Xeon).", "r²SCAN+rVV10 relaxation in VASP, 6 runs (99 to 102 atoms): 273 to 552 s each on 16 vCPUs (AMD EPYC, Intel Xeon).", "r²SCAN response to a field in VASP, 4 runs (99 to 102 atoms): 1,158 to 2,438 s each on 16 vCPUs (AMD EPYC, Intel Xeon).", "r²SCAN+rVV10 force constants in VASP, 4 runs (99 to 102 atoms): 473 to 566 s each on 16 vCPUs (AMD EPYC, Intel Xeon).", "r²SCAN+rVV10 elastic constants in VASP, 5 runs (99 to 102 atoms): 878 to 1,605 s each on 16 vCPUs (AMD EPYC, Intel Xeon).", "HSE06 levels in VASP, 4 runs (99 to 102 atoms): 222 to 438 s each on 16 vCPUs (AMD EPYC).", "r²SCAN optical spectrum in VASP, 4 runs (99 to 102 atoms): 551 to 805 s each on 16 vCPUs (AMD EPYC, Intel Xeon).", "r²SCAN+rVV10 elastic constants in VASP, with no result: 1,509 s on 16 vCPUs (AMD EPYC)."]}